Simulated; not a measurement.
{"formula": "MgCoIn2", "space_group": "Cmcm", "property": "relaxed structure and formation energy", "method": {"name": "r²SCAN", "program": "dft", "known_error": "On magnetic metals in our tests, it missed measured formation enthalpies by 0.08 eV per atom and volumes by 2% on average. Its competing phases and elements may have used any of our builds. Put on one zero, their energies agreed within 0.13 meV per atom in nine of ten, but about one magnetic run in fifty ended in another state."}, "notes": ["The hull is built from a list of measured and predicted phases of these elements, in the same method. Most of those were relaxed by a learned potential and then loosely by DFT, which in a few left the potential's cell as it was.", "In our tests the cohesive energies of 22 transition metals missed by 0.4 eV per atom on average, and a compound carries its elements' errors in proportion.", "The states at the Fermi level are averaged over about 0.1 eV.", "The formation energy is relative to hcp Mg, ferromagnetic fcc Co (lower in r²SCAN than its usual form) and tetragonal In.", "Our list of phases has no other structure of this formula, so none was compared.", "r²SCAN puts the magnetic metals Cr, Fe and Co too low in energy beside many of their compounds, so one that has been made can seem unstable, most of all where that element is among its competing phases. In our tests, the formation energies of CoSb, Co₂P, Zr₂Co, HfCo₂, FeGe, FeSi and Cr₃Si lay about 0.1 to 0.2 eV per atom above measured ones, but those of Pt's alloys with Cr or Fe (CrPt₃, FePt, FePt₃ and Fe₃Pt) lay about as far below.", "r²SCAN can give a metal moments that are too large, or that the real one lacks, and can choose the wrong order."], "values": {"formation_energy_eV_per_atom": 0.005, "energy_above_hull_meV_per_atom": 85, "cohesive_energy_eV_per_atom": 2.8, "band_gap_eV": 0.0, "states_at_fermi_level_per_eV_per_atom": 0.29, "unenhanced_sommerfeld_coefficient_mJ_per_K2_per_mol_of_atoms": 0.69, "density_g_per_cm3": 6.8, "volume_Å3_per_atom": 19.09, "magnetic_order": "ferromagnetic", "kind_of_order_is_decided_in_this_method": true, "net_moment_μB_per_formula_unit": 1.0, "dimensions_of_bonding": 3, "is_polar": false, "nearest_neighbours_Å": {"Co–In": 2.64, "Mg–Co": 2.74}, "neighbours": {"Mg": "3 Co (2 at 2.74 and 1 at 2.99 Å) and 8 In (4 at 3.18 and 4 at 3.20 Å)", "Co": "6 In (4 at 2.64 and 2 at 2.86 Å) and 3 Mg (2 at 2.74 and 1 at 2.99 Å)", "In": "3 Co (2 at 2.64 and 1 at 2.86 Å), 3 In (1 at 2.96 and 2 at 2.98 Å) and 4 Mg (2 at 3.18 and 2 at 3.20 Å)"}, "shortest_distances_of_other_pairs_Å": {"Mg–Mg": 3.51, "Co–Co": 3.51}, "lowest_mixture_of_other_formulas": [{"formula": "Mg3In4", "space_group": "Cmmm", "share_of_atoms": 0.477, "formation_energy_eV_per_atom": -0.123, "structure_is_by_analogy": true}, {"formula": "MgCo2In5", "space_group": "P4_2/m", "share_of_atoms": 0.364, "formation_energy_eV_per_atom": -0.057, "structure_is_by_analogy": true}, {"formula": "Co", "share_of_atoms": 0.159}], "energy_above_that_mixture_meV_per_atom": 85}, "structure": {"cell": {"a": 3.512, "b": 10.184, "c": 8.54}, "sites": [["Mg", "4c", 0, 0.059, 0.25], ["Co", "4c", 0, 0.7654, 0.25], ["In", "8f", 0, 0.3606, 0.0487]], "relaxed_in": "r²SCAN", "before_relaxation": {"source": "a calculated one from the Alexandria database", "space_group": "Cmcm", "cell": {"a": 3.845, "b": 9.962, "c": 8.114}, "sites": [["Mg", "4c", 0, 0.0596, 0.25], ["Co", "4c", 0, 0.7656, 0.25], ["In", "8f", 0, 0.3569, 0.055]]}}, "notes_on_the_results": {"notes": ["DFT reaches this structure both by itself and after a learned potential has taken the relaxation's first steps. No distortion of lower symmetry was looked for, except any that an order of spins or orbitals brings, so the crystal may be unstable against one."]}, "run_times": {"relaxation_and_ground_state": ["The learned potential PET-OMat, first guess at the structure, which DFT may not use (8 atoms): 13 s on 4 vCPUs (Intel Xeon).", "r²SCAN single point, 12 runs (8 atoms): from 7 s (240 k-points, light settings) to 21 s (240 k-points, spin-polarised, light settings) on 4 vCPUs, summing to 2.7 min.", "r²SCAN single point, 18 runs (spin-polarised): from 8 s (16 atoms, 120 k-points, light settings) to 30 s (16 atoms, 280 k-points) on 16 vCPUs (AMD EPYC), summing to 4.6 min.", "r²SCAN relaxation, 9 runs (spin-polarised): from 7 s (8 atoms, 96 k-points, 3 steps) to 50 s (16 atoms, 280 k-points, 4 steps) on 16 vCPUs, summing to 3.6 min.", "r²SCAN single point with band energies (8 atoms, 600 k-points, bands at 274 k-points, spin-polarised): 28 s on 16 vCPUs (Intel Xeon).", "Together these used 2.5 vCPU-hours."]}}